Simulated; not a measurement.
{"formula": "ScGaO3", "space_group": "P6_3cm", "property": "Seebeck coefficient against doping and temperature", "of": {"carriers": "electrons"}, "method": {"name": "Boltzmann equation at a constant relaxation time, on r²SCAN's bands with spin–orbit coupling", "program": "The DFT code and BoltzTraP2 26.3.1", "known_error": "In our only tests with gaps over 1 eV in r²SCAN, on three oxides and TiCoSb, whose gaps reach 2.2 eV, it fell short of all 14 measured coefficients, typically by a third. Our checks add no k-points between the lines that a note describes, so a value can occasionally be off by several times what they show, above all where many bands cross near an edge, as in a supercell."}, "notes": ["Each mass is that of one parabolic band with as many electrons and the same conductivity or Seebeck coefficient.", "The values without an axis are for grains of all orientations side by side.", "While one sign of carrier conducts, the coefficient depends on how the relaxation time changes with energy, and not on its length. The second set of values has scattering in proportion to the density of states, which in doped crystals missed measurements by more, nearly always falling short, and sometimes had the wrong sign.", "The highest power factor is sought among the dopings of 10¹⁷ to 10²¹ per cm³ that give the coefficient the carriers' own sign, and leave the Fermi level within 0.5 eV of the gap.", "Doping only moves the Fermi level in the static crystal's bands, which is crude at 10²¹ per cm³. Phonon drag and polarons are left out, and whether the crystal can be so doped or so heated isn't calculated.", "The remaining notes are on the crystal's structure and ground state.", "The gap in r²SCAN is typically 20 to 30% too narrow, by our tests."], "structure": {"cell": {"a": 5.719, "c": 11.507}, "sites": [["Sc", "2a", 0, 0, 0], ["Sc", "4b", "1/3", "2/3", 0.0386], ["Ga", "6c", 0.3339, 0, 0.2731], ["O", "2a", 0, 0, 0.2988], ["O", "4b", "1/3", "2/3", 0.2519], ["O", "6c", 0.306, 0, 0.106], ["O", "6c", 0.3611, 0, 0.438]], "relaxed_in": "r²SCAN", "starting_structure": "a calculated one from the Materials Project"}, "values": {"net_doping_per_cm3": [1e+18, 1e+19, 1e+20, 1e+21], "seebeck_coefficient_microvolt_per_K": {"300 K": [-390, -201, -64, null], "600 K": [-482, -287, -117, null], "900 K": [-536, -340, -158, null]}, "seebeck_coefficient_with_scattering_by_density_of_states_microvolt_per_K": {"300 K": [-342, -158, -39, null], "600 K": [-432, -239, -79, null], "900 K": [-484, -288, -112, null]}, "seebeck_coefficient_by_axis_microvolt_per_K": {"a": {"300 K": [-390, -201, -64, null], "600 K": [-483, -288, -118, null], "900 K": [-538, -341, -159, null]}, "c": {"300 K": [null, null, -63, null], "600 K": [-481, -286, -115, null], "900 K": [-534, -337, -155, null]}}, "conductivity_over_relaxation_time_1e18_per_ohm_m_s": {"300 K": [0.061, 0.6, 5.7, null], "600 K": [0.058, 0.58, 5.5, null], "900 K": [0.056, 0.56, 5.4, null]}, "conductivity_over_relaxation_time_by_axis_1e18_per_ohm_m_s": {"a": {"300 K": [0.064, 0.64, 6.0, null], "600 K": [0.062, 0.61, 5.9, null], "900 K": [0.059, 0.59, 5.7, null]}, "c": {"300 K": [null, null, 5.0, null], "600 K": [0.052, 0.52, 4.9, null], "900 K": [0.05, 0.49, 4.7, null]}}, "fermi_level_above_the_conduction_band_bottom_eV": {"300 K": [-0.05, 0.02, 0.16, null], "600 K": [-0.16, -0.03, 0.15, null], "900 K": [-0.29, -0.11, 0.12, null]}, "conductivity_mass_in_electron_masses": {"300 K": [0.46, 0.47, 0.5, null], "600 K": [0.48, 0.49, 0.51, null], "900 K": [0.5, 0.5, 0.53, null]}, "seebeck_mass_in_electron_masses": {"300 K": [0.45, 0.45, 0.47, null], "600 K": [0.46, 0.46, 0.47, null], "900 K": [0.47, 0.47, 0.47, null]}, "highest_power_factor_over_relaxation_time_1e10_W_per_m_K2_s": {"300 K": 2.8, "600 K": null, "900 K": 14}, "doping_at_that_power_factor_per_cm3": {"300 K": 3e+19, "600 K": null, "900 K": 1e+20}, "seebeck_coefficient_at_that_power_factor_microvolt_per_K": {"300 K": -128, "600 K": null, "900 K": -140}, "gap_of_these_bands_eV": 3.93}, "ground_state": {"method": "r²SCAN", "program": "dft", "energy_above_hull_meV_per_atom": 0, "magnetic_order": "none"}, "notes_on_the_results": {"notes": ["The bands have a gap of 3.93 eV, against a gap of 3.93 eV without spin–orbit coupling.", "Within 0.3 eV of their bottom, the conduction bands have minima at Γ (one valley).", "The sums count the calculated bands' states within 1.2 eV of the band edges, with BoltzTraP2's limit on the Fermi function's argument (fd._FD_XMAX) set to 60. For the second set, our script finds the mean squared velocity at each energy in bins of 0.005 meV, on up to eight randomly shifted k-meshes.", "BoltzTraP2 interpolated the bands from 207 k-points that symmetry leaves distinct, and misses further points near the edges by about 4 meV. The crystal's lattice planes lie up to 11.5 Å apart, so each k-point near a band edge was put on a line of 16 across the zone, at right angles to those planes. As a check, the sums were repeated with lines of half as many, and with a Fourier series that is smoother from one line to the next, each time with other random shifts. That changes the given tables of Seebeck coefficients and conductivities by 5% or less, with a coefficient's size taken as at least 86 μV/K and at most 500. Any that it changes by over 5%, or doesn't give, is null, as is an axis's coefficient wherever its conductivity is. So is any mass or power factor that rests on one, or itself changes by over 10%, or whose best doping isn't settled.", "A Seebeck coefficient is also null where the Fermi level would lie over 0.5 eV beyond the gap, which wasn't calculated."]}, "run_times": {"this_property": ["r²SCAN+SOC single point with band energies (30 atoms, 32 k-points, bands at 24 k-points): 2.3 min on 4 vCPUs (Intel Xeon 6975P-C).", "r²SCAN+SOC single point with band energies (30 atoms, 32 k-points, bands at 100 k-points): 6 s on one H100 GPU.", "r²SCAN+SOC single point with band energies (30 atoms, 32 k-points, bands at 129 k-points): 1.9 min on 16 vCPUs (Intel Xeon).", "BoltzTraP2, band interpolation and Boltzmann transport, 3 runs (30 atoms, 40 bands): from 47 s (207 irreducible k-points) to 56 s (115 irreducible k-points) on 4 vCPUs (Intel Xeon), summing to 2.6 min.", "BoltzTraP2, band interpolation and search for valleys (30 atoms, 40 bands, 84 irreducible k-points): 3 s on 4 vCPUs (AMD EPYC).", "Together these used 50 vCPU-minutes and 6 s of an H100."]}}